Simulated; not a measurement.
{"formula": "Sr4IrGa3", "space_group": "Pmm2", "property": "orbital make-up of the electronic states", "method": {"name": "r²SCAN, with Löwdin's projections of the states", "program": "our DFT code", "known_error": "In our tests on 61 crystals, our DFT code and VASP agreed within 0.05 eV on a centre and 1 point on a share nine times in ten, but another choice of orbitals often changes a share by 10 to 60% of itself, and typically moves a centre by 0.1 eV, or by 0.3 for an early metal's d and 0.7 for a metal's p."}, "notes": ["Our DFT code projects the states on free atoms' orbitals, made orthogonal by Löwdin's method, and our own script averages over energy, so counts and shares are approximate.", "A shell's centre is the mean energy of the middle 80% of its filled states, over all its element's atoms, and its marks are the means around their 10% and 90% points. Its count includes its share of the bonds, so a formally empty shell has one too.", "Energies are from the Fermi level, and states are counted down to −12 eV, or −17 for Ga 4s and Ga 4p. A shell may have gaps between its marks, so its centre is a mean and needn't be a level. Weight in a distant band can pull a mark far out, and the centre too.", "Densities of states are of both spins, and are converged to about 5%, except beside narrow peaks and in dips. Those at the Fermi level are averaged over about 0.1 eV, so beside a steep edge they take in its tail.", "The rest of the states lies in shells that aren't named, such as most elements' outer s, or in no orbital, as between the atoms. Most metals' empty p shells aren't projected on, so their neighbours' counts and shares take in part of that weight.", "The empty d shell of Sr is projected on for the shares, and not for the counts.", "The d shell of Sr is wide enough to take in part of the neighbours' states, so its weight at the Fermi level can be too high.", "These states are calculated without spin–orbit coupling, which would split Ir 5d."], "structure": {"cell": {"a": 4.381, "b": 4.707, "c": 11.506}, "sites": [["Sr", "1a", 0, 0, 0], ["Sr", "1b", 0, 0.5, 0.4751], ["Sr", "1c", 0.5, 0, 0.7043], ["Sr", "1d", 0.5, 0.5, 0.202], ["Ir", "1a", 0, 0, 0.2945], ["Ga", "1b", 0, 0.5, 0.7886], ["Ga", "1c", 0.5, 0, 0.3928], ["Ga", "1d", 0.5, 0.5, 0.9059]], "relaxed_in": "r²SCAN", "starting_structure": "a calculated one from the Alexandria database"}, "values": {"filled_shells": {"Ir 5d": {"electrons_per_atom": 8.5, "centre_eV": -2.04, "lower_mark_eV": -3.0, "upper_mark_eV": -1.1}, "Ga 4s": {"electrons_per_atom": 1.4, "centre_eV": -6.11, "lower_mark_eV": -7.7, "upper_mark_eV": -2.6}, "Ga 4p": {"electrons_per_atom": 2.8, "centre_eV": -1.71, "lower_mark_eV": -4.6, "upper_mark_eV": -0.2}}, "states_at_the_fermi_level_per_eV_per_atom": 0.6, "mean_states_per_eV_per_atom_in_ranges_from_the_fermi_level": {"−1.5 to 0 eV": 0.64, "−0.3 to 0 eV": 0.66, "0 to 0.3 eV": 0.62, "0 to 1.5 eV": 0.67}, "shares_at_the_fermi_level_percent": {"Ga 4p": 45, "Sr 4d": 36, "Ir 5d": 8, "Ga 4s": 1, "the rest": 10}, "states_at_the_fermi_level_per_eV_per_atom_of_its_element": {"Sr 4d": 0.43, "Ir 5d": 0.4, "Ga 4s": 0.023, "Ga 4p": 0.71}}, "ground_state": {"method": "r²SCAN", "program": "our DFT code", "energy_above_hull_meV_per_atom": 36, "magnetic_order": "none"}, "notes_on_the_results": {"notes": ["Within 1.5 eV of the Fermi level the density of states, per eV and atom and averaged over about 0.1 eV, is highest (0.81) at +0.75 eV. Within 1.5 eV of the Fermi level it is lowest (0.49) at −0.90 eV."]}, "run_times": {"this_property": ["Our DFT code, r²SCAN single point with density of states, 2 runs (8 atoms, 192 k-points, 1,260-point k-mesh for the density of states): 47 to 49 s each on 16 vCPUs (AMD EPYC).", "Of these, the runs added for the analysis of the shells (methods run: r²SCAN) used 13 vCPU-minutes.", "Of these, the runs added for the analysis of the Fermi level (methods run: r²SCAN) used 13 vCPU-minutes.", "A calculation may also rest on runs that weren't added for it."]}}